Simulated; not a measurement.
{"formula": "Y3Pd4Sn", "space_group": "Pm", "property": "Mössbauer parameters", "of": {"nucleus": "119Sn"}, "method": {"name": "r²SCAN", "program": "dft", "known_error": "In our tests its isomer shifts missed 27 measured ones by 0.12 mm/s on average, and its splittings were typically a quarter off, and too large for tin(II)."}, "notes": ["The parameters are for atoms at rest. Velocities are for the γ ray of 23.87 keV. The splitting has the sign of eQVzz, for the excited level's tabulated quadrupole moment Q of −132 mb (Stone, IAEA, INDC(NDS)-0833, 2021).", "The isomer shift is against CaSnO₃ or SnO₂, from the density at the nucleus by a straight line that is fitted to the measured shifts of 27 sites. How well it ranks similar crystals hasn't been tested.", "Spin–orbit coupling is left out, which can move the gradients at and beside Sn. In our tests it moved some heavy elements' by next to nothing, and Bi's in Bi₂Se₃ by over half.", "Where the asymmetry is near 1, the signs and Vzz's axis say little."], "structure": {"cell": {"a": 5.441, "b": 4.528, "c": 6.857, "beta": 90.93}, "sites": [["Y", "1a", 0, 0, 0], ["Y", "1a", 0.2121, 0, 0.4966], ["Y", "1b", 0.5049, 0.5, 0.866], ["Pd", "1a", 0.5217, 0, 0.1591], ["Pd", "1a", 0.7061, 0, 0.6182], ["Pd", "1b", 0.005, 0.5, 0.7106], ["Pd", "1b", 0.2096, 0.5, 0.227], ["Sn", "1b", 0.7208, 0.5, 0.352]], "relaxed_in": "r²SCAN", "starting_structure": "a calculated one from the Open Quantum Materials Database"}, "values": {"sites": {"Sn": {"isomer_shift_mm_per_s": 1.58, "quadrupole_splitting_mm_per_s": 0.2, "Vzz_1e21_V_per_m2": -2.22, "asymmetry": 0.83, "Vzz_axis": "along b"}}}, "ground_state": {"method": "r²SCAN", "program": "dft", "energy_above_hull_meV_per_atom": 86, "magnetic_order": "none"}, "notes_on_the_results": {"notes": ["By Löwdin's projections, Sn's valence shell holds 1.38 s and 2.99 p electrons, of which the p orbital along the axis of Vzz holds 1.01 electrons, and the two across it 0.99 each on average. These counts move charge from anions to cations, so they compare only between sites with like neighbours, and to about 0.03 electron. In our tests an imbalance of under 0.2 electron followed the gradient poorly. In a few test crystals an s electron was worth about +3.6 mm/s of shift, and a p electron −0.4."]}, "run_times": {"this_property": ["r²SCAN single point with electric field gradients, 2 runs (8 atoms): 35 s (1,080 k-points) and 79 s (2,288 k-points) on 16 vCPUs (Intel Xeon).", "r²SCAN single point (8 atoms, 540 k-points): 36 s on 16 vCPUs (Intel Xeon).", "Together these used 40 vCPU-minutes."]}}